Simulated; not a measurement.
{"formula": "C12H12CdO6", "space_group": "C2/c", "property": "band gap", "method": {"name": "HSE06, without phonons or spin–orbit coupling, but for the values that name the coupling", "program": "dft", "known_error": "In our tests on 150 semiconductors to which it gave 1 to 4 eV, HSE06 missed the measured gap by 0.3 eV on average, and was up to about 1 eV too narrow in ionic ones."}, "notes": ["Coordinates of k are in the reciprocal axes of the conventional cell."], "values": {"band_gap_eV": 3.13, "gap_type": "direct", "valence_top_at": "zone-boundary point k = (1, 0, 0)", "conduction_bottom_at": "zone-boundary point k = (1, 0, 0)", "least_direct_gap_eV": 3.13, "band_gap_with_spin_orbit_eV": 3.13}, "structure": {"cell": {"a": 11.778, "b": 5.255, "c": 18.97, "beta": 95.99}, "sites": [["Cd", "4e", 0, 0.1488, 0.25], ["H", "8f", 0.0418, 0.1838, 0.4873], ["H", "8f", 0.0557, 0.1675, 0.9151], ["H", "8f", 0.0617, 0.2902, 0.6799], ["H", "8f", 0.125, 0.5143, 0.5681], ["H", "8f", 0.1811, 0.1446, 0.7029], ["H", "8f", 0.2153, 0.2114, 0.1409], ["C", "8f", 0.1302, 0.507, 0.8295], ["C", "8f", 0.1335, 0.2116, 0.4938], ["C", "8f", 0.1464, 0.1426, 0.9109], ["C", "8f", 0.1804, 0.3993, 0.5388], ["C", "8f", 0.1953, 0.3017, 0.8675], ["C", "8f", 0.2014, 0.0578, 0.4544], ["O", "8f", 0.0247, 0.5406, 0.8371], ["O", "8f", 0.0973, 0.1236, 0.6912], ["O", "8f", 0.1794, 0.348, 0.2887]], "relaxed_in": "r²SCAN+rVV10", "starting_structure": "a measured one from the Crystallography Open Database"}, "ground_state": {"method": "r²SCAN+rVV10", "program": "dft", "energy_above_hull_meV_per_atom": 148, "band_gap_eV": 2.46, "magnetic_order": "none"}, "notes_on_the_results": {"notes": ["The valence bands are as high at a point near k = (1, 0.17, 0), to within 0.01 eV.", "Spin–orbit coupling doesn't change the gap in r²SCAN on this structure, and so is taken not to change HSE06's.", "The remaining notes are on the crystal's structure and ground state.", "Its volume ends 7% smaller than in the measured structure from which it began. The calculation leaves out thermal and zero-point expansion."]}, "run_times": {"this_property": ["HSE06 single point with band energies (62 atoms, 15 k-points, bands at 7 k-points): 40 s on 16 vCPUs (AMD EPYC).", "r²SCAN single point, 2 runs (62 atoms): 8 s (15 k-points) and 16 s (80 k-points) on 16 vCPUs (AMD EPYC).", "r²SCAN single point with band energies, 2 runs (62 atoms, 15 k-points): 9 s (bands at 13 k-points) and 23 s (bands at 60 k-points) on 16 vCPUs (AMD EPYC).", "r²SCAN+SOC single point with band energies (62 atoms, 15 k-points, with a search for the band edges over many further k-points): 34 s on 16 vCPUs (AMD EPYC).", "Together these used 35 vCPU-minutes.", "Of these, the runs added for a study of the band edges with spin–orbit coupling (methods run: r²SCAN, r²SCAN+SOC) used 24 vCPU-minutes.", "A calculation may also rest on runs that weren't added for it."]}}